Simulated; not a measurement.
{"formula": "PbO", "space_group": "Pbcm", "property": "Seebeck coefficient against doping and temperature", "of": {"carriers": "electrons"}, "method": {"name": "Boltzmann equation at a constant relaxation time, on HSE06's bands with spin–orbit coupling, as our own script fitted them to its levels and r²SCAN's", "program": "The DFT code and BoltzTraP2 26.3.1"}, "notes": ["BoltzTraP2 interpolated the bands from 416 k-points that symmetry leaves distinct, and misses further points near the edges by about 2 meV.", "Each mass is that of one parabolic band with as many electrons and the same conductivity or Seebeck coefficient.", "The values without an axis are for grains of all orientations side by side.", "While one sign of carrier conducts, the coefficient depends on how the relaxation time changes with energy, and not on its length. The second set of values has scattering in proportion to the density of states, which in doped crystals missed measurements by more, nearly always falling short, and sometimes had the wrong sign.", "The highest power factor is sought among the dopings of 10¹⁷ to 10²¹ per cm³ that give the coefficient the carriers' own sign, and leave the Fermi level within 0.5 eV of the gap.", "Doping only moves the Fermi level in the static crystal's bands, which is crude at 10²¹ per cm³. Phonon drag and polarons are left out, and whether the crystal can be so doped or so heated isn't calculated.", "The remaining notes are on the crystal's structure and ground state.", "The crystal's relaxation began in space group Pca2_1 with 8 atoms in the primitive cell, and ended within 0.03 Å of the higher symmetry of space group Pbcm.", "The gap in r²SCAN+rVV10 is typically 20 to 30% too narrow, by our tests.", "With spin–orbit coupling a gap in r²SCAN+rVV10 is usually too narrow, so it needn't be nearer the real one than the gap without."], "caution": "Some of these results are doubtful; see the notes after them.", "values": {"net_doping_per_cm3": [1e+18, 1e+19, 1e+20, 1e+21], "seebeck_coefficient_microvolt_per_K": {"300 K": [-484, -288, -118, -24], "600 K": [-576, -379, -191, -52], "900 K": [-629, -431, -238, -81]}, "seebeck_coefficient_with_scattering_by_density_of_states_microvolt_per_K": {"300 K": [-437, -244, -85, -5], "600 K": [-527, -331, -148, -14], "900 K": [-577, -379, -188, -27]}, "seebeck_coefficient_by_axis_microvolt_per_K": {"a": {"300 K": [-486, -290, -117, -30], "600 K": [-576, -378, -190, -63], "900 K": [-632, -434, -242, -97]}, "b": {"300 K": [-477, -282, -120, -28], "600 K": [-576, -380, -194, -56], "900 K": [-632, -434, -242, -86]}, "c": {"300 K": [-486, -291, -118, -19], "600 K": [-576, -379, -190, -42], "900 K": [-625, -428, -234, -67]}}, "conductivity_over_relaxation_time_1e18_per_ohm_m_s": {"300 K": [0.072, 0.72, 7.0, 61], "600 K": [0.07, 0.7, 6.9, 59], "900 K": [0.067, 0.67, 6.6, 56]}, "conductivity_over_relaxation_time_by_axis_1e18_per_ohm_m_s": {"a": {"300 K": [0.061, 0.61, 6.0, 53], "600 K": [0.059, 0.59, 5.8, 52], "900 K": [0.057, 0.57, 5.7, 51]}, "b": {"300 K": [0.057, 0.56, 5.3, 49], "600 K": [0.054, 0.54, 5.3, 48], "900 K": [0.053, 0.52, 5.2, 46]}, "c": {"300 K": [0.098, 0.98, 9.6, 81], "600 K": [0.096, 0.96, 9.5, 77], "900 K": [0.092, 0.91, 9.0, 71]}}, "fermi_level_above_the_conduction_band_bottom_eV": {"300 K": [-0.08, -0.02, 0.07, 0.35], "600 K": [-0.22, -0.1, 0.04, 0.34], "900 K": [-0.38, -0.2, 0.0, 0.33]}, "conductivity_mass_in_electron_masses": {"300 K": [0.39, 0.39, 0.4, 0.46], "600 K": [0.4, 0.4, 0.41, 0.48], "900 K": [0.42, 0.42, 0.43, 0.51]}, "seebeck_mass_in_electron_masses": {"300 K": [0.93, 0.93, 0.95, 0.81], "600 K": [0.95, 0.95, 0.96, 0.88], "900 K": [0.95, 0.95, 0.95, 0.95]}, "highest_power_factor_over_relaxation_time_1e10_W_per_m_K2_s": {"300 K": 9.7, "600 K": 27, "900 K": 46}, "doping_at_that_power_factor_per_cm3": {"300 K": 9e+19, "600 K": 2e+20, "900 K": 3e+20}, "seebeck_coefficient_at_that_power_factor_microvolt_per_K": {"300 K": -123, "600 K": -134, "900 K": -148}, "gap_of_these_bands_eV": 2.85}, "structure": {"cell": {"a": 5.93, "b": 5.508, "c": 4.706}, "sites": [["Pb", "4d", 0.2298, 0.0109, 0.25], ["O", "4d", 0.1329, 0.407, 0.25]], "relaxed_in": "r²SCAN+rVV10", "starting_structure": "a calculated one from the Materials Project"}, "ground_state": {"method": "r²SCAN+rVV10", "program": "dft", "energy_above_hull_meV_per_atom": 0, "magnetic_order": "none"}, "notes_on_the_results": {"notes": ["The bands are r²SCAN's, corrected by a fit to HSE06's own levels at 49 k-points. Near the edges the fit misses a point that is left out of it by about 5 meV, on average.", "The bands have a gap of 2.85 eV, against a gap of 2.36 eV in r²SCAN with spin–orbit coupling.", "Within 0.3 eV of their bottom, the conduction bands have minima at a point near k = (0.5, 0.43, 0.36) (4 valleys). Here k is in the reciprocal axes of the conventional cell. Valleys with a barrier of under 15 meV between them count as one."], "on_the_method": {"known_error": "In our only tests with gaps over 1 eV in r²SCAN, on three oxides and TiCoSb, whose gaps reach 2.2 eV, it fell short of all 14 measured coefficients, typically by a third."}}, "run_times": {"this_property": ["r²SCAN single point, 2 runs (8 atoms): 5 s (72 k-points) and 8 s (240 k-points) on 4 vCPUs (AMD EPYC 9R45).", "r²SCAN single point with band energies, 3 runs (8 atoms, 72 k-points): from 6 s (bands at 15 k-points) to 11 s (bands at 91 k-points) on 4 vCPUs, summing to 27 s.", "r²SCAN single point with band energies (8 atoms, 72 k-points, bands at 49 k-points): 4 s on 16 vCPUs (AMD EPYC).", "r²SCAN+SOC single point with band energies, 7 runs (8 atoms, 72 k-points): from 7 s (bands at 14 k-points) to 30 s (bands at 125 k-points) on 16 vCPUs (AMD EPYC), summing to 2.0 min.", "r²SCAN+SOC single point with band energies (8 atoms, 72 k-points, bands at 12 k-points): 19 s on 4 vCPUs (AMD EPYC).", "Gaussian-process model of a hybrid's correction to the bands, 3 runs: 1 to 2 s each on 4 vCPUs (AMD EPYC), summing to 5 s.", "HSE06+SOC single point with band energies, 2 runs (8 atoms, 36 k-points, light settings): 76 s (bands at 16 k-points) and 1.8 min (bands at 21 k-points) on 16 vCPUs (AMD EPYC).", "BoltzTraP2, band interpolation and Boltzmann transport (8 atoms, 8 bands, 416 irreducible k-points): 13 s on 4 vCPUs (AMD EPYC).", "BoltzTraP2, band interpolation and search for valleys (8 atoms, 8 bands, 416 irreducible k-points): 11 s on 4 vCPUs (AMD EPYC).", "Together these used 88 vCPU-minutes."]}}